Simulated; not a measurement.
{"formula": "Sr3FeSn2O9", "space_group": "P-3m1", "property": "orbital make-up of the electronic states", "method": {"name": "r²SCAN+U (U = 2.5 eV on Fe), with Löwdin's projections of the states", "program": "our DFT code", "known_error": "In our tests on eleven compounds of Cr to Ni, VASP's U, which acts on other orbitals than our DFT code's, gave the d states 1 to 9 points more of the valence edge, in one made the lowest empty state another band's, and moved the d states' centre up by up to 0.4 eV and the anion's p down by up to 0.6 in the five where those were compared, while another choice of orbitals often changes a share by 10 to 60% of itself."}, "notes": ["Our DFT code projects the states on free atoms' orbitals, made orthogonal by Löwdin's method, and our own script averages over energy, so counts and shares are approximate.", "A shell's centre is the mean energy of the middle 80% of its filled states, over all its element's atoms, and its marks are the means around their 10% and 90% points. Its count includes its share of the bonds, so a formally empty shell has one too.", "What a shell has below the lowest energy that is counted, as in the 2s bands of N, O and F, is left out, so its count can be short.", "Energies are from the Fermi level, and states are counted down to −12 eV, or −17 for Sn 5s. A shell may have gaps between its marks, so its centre is a mean and needn't be a level. Weight in a distant band can pull a mark far out, and the centre too.", "The U lowers the filled states of the shell that it acts on and raises the empty ones, so these figures depend on its size.", "Densities of states are of both spins, and are converged to about 5%, except beside narrow peaks and in dips. Those at the Fermi level are averaged over about 0.1 eV, so beside a steep edge they take in its tail.", "The rest of the states lies in shells that aren't named, such as most elements' outer s, or in no orbital, as between the atoms. Most metals' empty p shells aren't projected on, so their neighbours' counts and shares take in part of that weight.", "The empty d shell of Sr is projected on for the shares, and not for the counts.", "The d shell of Sr is wide enough to take in part of the neighbours' states, so its weight at the Fermi level can be too high.", "These states are calculated without spin–orbit coupling, which would split Sn 5p.", "The remaining notes are on the crystal's structure and ground state.", "r²SCAN+U can choose the wrong magnetic order, or give one to a crystal that really has none."], "caution": "The crystal's structure or ground state is in some doubt; see the notes after the results.", "values": {"filled_shells": {"Fe 3d": {"electrons_per_atom": 5.6, "centre_eV": -5.92, "lower_mark_eV": -7.0, "upper_mark_eV": -2.3}, "Sn 5s": {"electrons_per_atom": 0.6, "centre_eV": -7.29, "lower_mark_eV": -8.5, "upper_mark_eV": -4.3}, "Sn 5p": {"electrons_per_atom": 0.9, "centre_eV": -4.46, "lower_mark_eV": -6.3, "upper_mark_eV": -2.0}, "O 2p": {"electrons_per_atom": 5.2, "centre_eV": -2.42, "lower_mark_eV": -5.5, "upper_mark_eV": -0.9}}, "states_at_the_fermi_level_per_eV_per_atom": 0.068, "mean_states_per_eV_per_atom_in_ranges_from_the_fermi_level": {"−1.5 to 0 eV": 0.65, "−0.3 to 0 eV": 0.071, "0 to 0.3 eV": 0.13, "0 to 1.5 eV": 0.044}, "shares_at_the_fermi_level_percent": {"O 2p": 72, "Fe 3d": 20, "Sn 5p": 2, "Sn 5s": 1, "the rest": 5}, "states_at_the_fermi_level_per_eV_per_atom_of_its_element": {"Sr 4d": 0.001, "Fe 3d": 0.2, "Sn 5s": 0.004, "Sn 5p": 0.01, "O 2p": 0.081}}, "structure": {"cell": {"a": 5.646, "c": 6.941}, "sites": [["Sr", "1a", 0, 0, 0], ["Sr", "2d", "1/3", "2/3", 0.3413], ["Fe", "1b", 0, 0, 0.5], ["Sn", "2d", "1/3", "2/3", 0.8294], ["O", "3e", 0.5, 0, 0], ["O", "6i", 0.163, 0.837, 0.6599]], "relaxed_in": "r²SCAN+U (U = 2.5 eV on Fe)", "starting_structure": "a calculated one from the Alexandria database"}, "ground_state": {"method": "r²SCAN+U", "program": "our DFT code", "energy_above_hull_meV_per_atom": 58, "magnetic_order": "ferromagnetic", "kind_of_order_is_decided_in_this_method": false}, "notes_on_the_results": {"notes": ["Within 1.5 eV of the Fermi level the density of states, per eV and atom and averaged over about 0.1 eV, is highest (1.27) at −1.45 eV. It stays above half of that from −2.83 to −0.83 eV, which reaches beyond those 1.5 eV. Within 1.5 eV of the Fermi level it is lowest (0.000) at +1.30 eV.", "The remaining notes are on the crystal's structure and ground state.", "The magnetic order is undecided, since the lowest states are too close to rank with confidence.", "The Fe ions lie on a symmetry axis and, by a rough count from the net moment, may have their d level partly filled, and no run started from a Jahn–Teller distortion that alternates from ion to ion. So r²SCAN+U could have missed a gap that needs such a distortion, or an order of the orbitals or charges.", "The electrons with a U may settle in several states, and this is the lowest that a search found in this cell.", "The ground state's Fermi level lies about 0.5 eV below a gap of about 1.6 eV, with 1 hole between them for every 15 atoms.", "The crystal comes out as a metal with its U, which suits insulators: a U favours moments, and an order of charges or orbitals that would open a gap can be missed."]}, "run_times": {"this_property": ["Our DFT code, r²SCAN+U single point with density of states, 2 runs (15 atoms, 245 k-points, 1,960-point k-mesh for the density of states, spin-polarised): 45 to 58 s each on 16 vCPUs (AMD EPYC).", "Of these, the runs added for the analysis of the shells (methods run: r²SCAN+U) used 15 vCPU-minutes.", "Of these, the runs added for the analysis of the Fermi level (methods run: r²SCAN+U) used 12 vCPU-minutes.", "A calculation may also rest on runs that weren't added for it."]}}